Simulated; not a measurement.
{"formula": "ScZr2Al6", "space_group": "P6/mmm", "property": "plasma frequency and Fermi velocity", "method": {"name": "r²SCAN", "program": "The DFT code and BoltzTraP2 26.3.1", "known_error": "In our tests on 28 metals, its plasma frequencies missed the measured ones by 13% in the median and were mostly too high, most of all in the magnets Fe and FeSn, at 1.7 and 2.6 times the measured."}, "notes": ["BoltzTraP2 interpolated the bands from 132 irreducible k-points. The sums over the Fermi surface are at 300 K, without spin–orbit coupling. The plasma frequency is Drude's, unscreened. All electrons are taken to have one mean free path λ, which isn't calculated. Correlations that make electrons heavier are left out."], "values": {"plasma_frequency_eV": 4.31, "rms_fermi_velocity_1e5_m_per_s": 6.21, "resistivity_times_mean_free_path_1e-16_ohm_m2": 16.9, "lowest_plasma_frequency_eV": 2.6, "highest_plasma_frequency_eV": 6.5, "resistivity_times_mean_free_path_along_best_axis_1e-16_ohm_m2": 7.97, "resistivity_times_mean_free_path_along_worst_axis_1e-16_ohm_m2": 38.8}, "structure": {"cell": {"a": 7.666, "c": 3.186}, "sites": [["Sc", "1a", 0, 0, 0], ["Zr", "2c", "1/3", "2/3", 0], ["Al", "6k", 0.3328, 0, 0.5]], "relaxed_in": "r²SCAN", "starting_structure": "a calculated one from the Alexandria database"}, "ground_state": {"method": "r²SCAN", "program": "dft", "energy_above_hull_meV_per_atom": 80, "magnetic_order": "none"}, "notes_on_the_results": {"notes": ["The plasma frequency is 2.60 eV in the ab plane and 6.50 along c, with a root mean square of 4.31. On their own k-mesh, these sums have 0.33 states per eV and atom at the Fermi level.", "The resistivity times λ is 38.8 × 10⁻¹⁶ Ω m² in the ab plane and 7.97 along c, with a harmonic mean of 16.9."]}, "run_times": {"this_property": ["r²SCAN single point with band energies, 2 runs (9 atoms, 300 k-points): 9 s (bands at 56 k-points) and 16 s (bands at 132 k-points) on 4 vCPUs (AMD EPYC).", "r²SCAN single point with band energies (9 atoms, 300 k-points, bands at 320 k-points): 8 s on 16 vCPUs (Intel Xeon).", "BoltzTraP2, band interpolation and Boltzmann transport, 2 runs (9 atoms, 8 bands): 6 s (56 irreducible k-points) and 6 s (132 irreducible k-points) on 4 vCPUs (Intel Xeon).", "Together these used 4.6 vCPU-minutes."]}}